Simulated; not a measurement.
{"formula": "PdIn", "space_group": "Pm-3m", "property": "relaxed structure and ground state", "method": {"name": "LAK", "program": "VASP 6.6.1", "in_general": "The crystal is relaxed with density functional theory in VASP, a plane-wave PAW code, using LAK, a meta-GGA functional, with spin. DFT starts from a learned potential's guess (PET-MAD or PET-OMat) where that lies near the starting structure, and from the starting structure too where the guess goes far. A few collinear magnetic orders are tried wherever a moment survives, and the relaxation keeps the starting symmetry unless such an order lowers it. All this is at 0 K, for perfectly ordered crystals, without zero-point energy, spin–orbit coupling, a Hubbard U or long-range dispersion forces. VASP gives the energies, forces and stresses, and our own optimiser moves the atoms and the cell, with the stress corrected for the finite cutoff."}, "values": {"volume_Å3_per_atom": 18.71, "density_g_per_cm3": 9.82, "formation_energy_eV_per_atom": -0.515, "band_gap_eV": 0.0, "magnetic_order": "none"}, "structure": {"cell": {"a": 3.344}, "sites": [["Pd", "1a", 0, 0, 0], ["In", "1b", 0.5, 0.5, 0.5]], "relaxed_in": "LAK", "starting_structure": "a calculated one from the Materials Project", "before_relaxation": {"space_group": "Pm-3m", "cell": {"a": 3.272}, "sites": [["Pd", "1a", 0, 0, 0], ["In", "1b", 0.5, 0.5, 0.5]]}}, "notes_on_the_results": {"notes": ["Relaxed PdIn: space group Pm-3m, 2 atoms in the primitive cell, 18.71 Å³ per atom, 9.82 g/cm³", "Neighbours: Pd has 8 In at 2.90 Å and 6 Pd at 3.34 Å. In has 8 Pd at 2.90 Å and 6 In at 3.34 Å.", "Formation energy: −0.515 eV per atom, from fcc Pd (space group Fm-3m, ferromagnetic in LAK, unlike the real metal) and tetragonal In (space group I4/mmm).", "Magnetism: no moments. No lower state came from starting with parallel spins.", "Band gap (LAK): none, so it is a metal. The density of states at the Fermi level, averaged over about 0.1 eV, is 0.31 per eV per atom."]}, "run_times": {"this_calculation": ["VASP, LAK single point, 3 runs (2 atoms, light settings): from 29 s (128 k-points, spin-polarised) to 54 s (11×11×11 k-mesh, spin-polarised) on 4 vCPUs (Intel Xeon), summing to 1.9 min.", "The learned potential PET-OMat, finite-difference Hessian to precondition DFT's relaxation, 2 runs (2 atoms): 7 to 9 s each on 4 vCPUs (Intel Xeon).", "VASP, LAK relaxation, 2 runs (2 atoms): 98 s (1,372 k-points, 4 steps) and 2.3 min (2,916 k-points, 3 steps) on 4 vCPUs (Intel Xeon).", "VASP, LAK single point with band energies (2 atoms, 1,372 k-points, bands at 118 k-points): 61 s on 4 vCPUs (Intel Xeon).", "Together these used 29 vCPU-minutes."]}}